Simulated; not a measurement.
{"series": "Co adatoms on Cu(100), with a pseudomorphic cap beneath them", "what_changes": "the cap", "about": "These values are gathered from the members' own records, and the series may have further members that aren't given here. A pair of members is compared in the methods that have both. The methods disagree on it if two put it in opposite orders, each by more than any stated margin, and it's otherwise too close to tell if one is within that margin. Signs are counted likewise. A percentage is null where the mean size is within the margin. Agreement between methods doesn't show that they're right.", "quantities": [{"quantity": "barrier for hopping, in the easiest direction, in eV", "methods_and_checks": [{"for": ["none"], "about": "Plane-wave PAW in the DFT code. Sites and paths were searched on a learned potential that was corrected to each member's first method, and were converged in every semilocal one, while any hybrid's values are single points. A barrier for hopping is the highest saddle on the lowest route that was found from the adatom's lowest site to a copy of it, less that site's energy. On flat faces, mostly of metals, r²SCAN+rVV10's barriers have a median error of 26% against 87 measurements, which misses our mark of 20%."}, {"for": ["1 Co layer", "2 Co layers", "1 Ni layer", "2 Ni layers", "2 Pd layers"], "about": "Plane-wave PAW in the DFT code. Sites and paths were searched on a learned potential that was corrected to each member's first method, and were converged in every semilocal one, while any hybrid's values are single points. A barrier for hopping is the highest saddle on the lowest route that was found from the adatom's lowest site to a copy of it, less that site's energy. On flat faces, mostly of metals, r²SCAN+rVV10's barriers have a median error of 26% against 87 measurements, which misses our mark of 20%. No strained, capped, alloyed or partly covered metal was among them."}], "members": [{"member": "none", "r²SCAN+rVV10": 0.624, "PBEsol": 0.758, "RPBE": 0.573}, {"member": "1 Co layer", "PBEsol": 0.841, "r²SCAN+rVV10": 0.716, "RPBE": 0.698}, {"member": "2 Co layers", "PBEsol": 0.798, "r²SCAN+rVV10": 0.763, "RPBE": 0.714}, {"member": "1 Ni layer", "PBEsol": 1.104, "r²SCAN+rVV10": 0.851, "RPBE": 0.947}, {"member": "2 Ni layers", "PBEsol": 0.868, "r²SCAN+rVV10": 0.773, "RPBE": 0.742}, {"member": "2 Pd layers", "note": "Its own record lists a doubt, and the adatom is only metastable on the surface. A rearranged structure has an adsorption energy of -4.21 eV in r²SCAN+rVV10. In r²SCAN+rVV10, PBEsol and RPBE its slab has a lower, reconstructed top layer, from which any adsorption energy counts.", "r²SCAN+rVV10": 0.657, "PBEsol": 0.824, "RPBE": 0.68}], "agreement": {"margin": 0.02, "all methods": {"on_each_member's_sign": {"agree": 6, "disagree": 0}, "on_each_pair's_order": {"agree": 11, "disagree": 2, "too_close_to_tell": 2}}, "PBEsol against r²SCAN+rVV10": {"on_each_member's_sign": {"agree": 6, "disagree": 0}, "on_each_pair's_order": {"agree": 11, "disagree": 2, "too_close_to_tell": 2}, "mean_difference": 0.135, "mean_absolute_difference_as_percent_of_the_mean_size": 18.5, "mean_absolute_difference_in_changes_between_members_as_percent_of_their_mean_size": 85.9}, "RPBE against r²SCAN+rVV10": {"on_each_member's_sign": {"agree": 6, "disagree": 0}, "on_each_pair's_order": {"agree": 12, "disagree": 0, "too_close_to_tell": 3}, "mean_difference": -0.005, "mean_absolute_difference_as_percent_of_the_mean_size": 6.1, "mean_absolute_difference_in_changes_between_members_as_percent_of_their_mean_size": 63.0}}}, {"quantity": "barrier for exchange with a surface atom, in eV", "methods_and_checks": [{"for": ["none"], "about": "Plane-wave PAW in the DFT code. Sites and paths were searched on a learned potential that was corrected to each member's first method, and were converged in every semilocal one, while any hybrid's values are single points. In an exchange the adatom takes a surface atom's place, and that atom becomes the adatom. On flat faces, mostly of metals, r²SCAN+rVV10's barriers have a median error of 26% against 87 measurements, which misses our mark of 20%."}, {"for": ["1 Co layer", "2 Co layers", "1 Ni layer", "2 Ni layers", "1 Zn layer", "2 Pd layers"], "about": "Plane-wave PAW in the DFT code. Sites and paths were searched on a learned potential that was corrected to each member's first method, and were converged in every semilocal one, while any hybrid's values are single points. In an exchange the adatom takes a surface atom's place, and that atom becomes the adatom. On flat faces, mostly of metals, r²SCAN+rVV10's barriers have a median error of 26% against 87 measurements, which misses our mark of 20%. No strained, capped, alloyed or partly covered metal was among them."}], "members": [{"member": "none", "r²SCAN+rVV10": 0.934, "PBEsol": 0.824, "RPBE": 0.712}, {"member": "1 Co layer", "PBEsol": 0.477, "r²SCAN+rVV10": 1.038, "RPBE": 0.49}, {"member": "2 Co layers", "PBEsol": 0.803, "r²SCAN+rVV10": 1.294, "RPBE": 0.795}, {"member": "1 Ni layer", "PBEsol": 0.495, "r²SCAN+rVV10": 0.789, "RPBE": 0.388}, {"member": "2 Ni layers", "PBEsol": 0.685, "r²SCAN+rVV10": 0.963, "RPBE": 0.61}, {"member": "1 Zn layer", "note": "Its own record lists a doubt, and the adatom is only metastable on the surface. A rearranged structure has an adsorption energy of -3.82 eV in r²SCAN+rVV10. In r²SCAN+rVV10, PBEsol and RPBE its slab has a lower, reconstructed top layer, from which any adsorption energy counts.", "r²SCAN+rVV10": 0.575, "PBEsol": 0.562, "RPBE": 0.437}, {"member": "2 Pd layers", "note": "Its own record lists a doubt, and the adatom is only metastable on the surface. A rearranged structure has an adsorption energy of -4.21 eV in r²SCAN+rVV10. In r²SCAN+rVV10, PBEsol and RPBE its slab has a lower, reconstructed top layer, from which any adsorption energy counts.", "r²SCAN+rVV10": 0.704, "PBEsol": 0.778, "RPBE": 0.631}], "agreement": {"margin": 0.02, "all methods": {"on_each_member's_sign": {"agree": 7, "disagree": 0}, "on_each_pair's_order": {"agree": 11, "disagree": 9, "too_close_to_tell": 1}}, "PBEsol against r²SCAN+rVV10": {"on_each_member's_sign": {"agree": 7, "disagree": 0}, "on_each_pair's_order": {"agree": 11, "disagree": 9, "too_close_to_tell": 1}, "mean_difference": -0.239, "mean_absolute_difference_as_percent_of_the_mean_size": 28.9, "mean_absolute_difference_in_changes_between_members_as_percent_of_their_mean_size": 101.5}, "RPBE against r²SCAN+rVV10": {"on_each_member's_sign": {"agree": 7, "disagree": 0}, "on_each_pair's_order": {"agree": 14, "disagree": 7}, "mean_difference": -0.319, "mean_absolute_difference_as_percent_of_the_mean_size": 35.5, "mean_absolute_difference_in_changes_between_members_as_percent_of_their_mean_size": 77.6}}}, {"quantity": "adsorption energy, in eV", "methods_and_checks": ["Plane-wave PAW in the DFT code. Sites and paths were searched on a learned potential that was corrected to each member's first method, and were converged in every semilocal one, while any hybrid's values are single points. An adsorption energy is from the clean slab and the free atom, and is negative where the atom binds. Against 26 measured adsorption energies of metal atoms, nearly all on metals, r²SCAN+rVV10's median error is 26% (0.53 eV; always guessing the measured median gives 15%), and it binds too strongly in 21. That misses our mark of 10%."], "members": [{"member": "none", "r²SCAN+rVV10": -3.412, "PBEsol": -3.704, "RPBE": -2.613}, {"member": "1 Co layer", "PBEsol": -5.472, "r²SCAN+rVV10": -4.282, "RPBE": -4.093}, {"member": "2 Co layers", "PBEsol": -5.006, "r²SCAN+rVV10": -4.001, "RPBE": -3.681}, {"member": "1 Ni layer", "PBEsol": -5.182, "r²SCAN+rVV10": -4.212, "RPBE": -3.875}, {"member": "2 Ni layers", "PBEsol": -4.873, "r²SCAN+rVV10": -4.27, "RPBE": -3.585}, {"member": "1 Zn layer", "note": "Its own record lists a doubt, and the adatom is only metastable on the surface. A rearranged structure has an adsorption energy of -3.82 eV in r²SCAN+rVV10. In r²SCAN+rVV10, PBEsol and RPBE its slab has a lower, reconstructed top layer, from which any adsorption energy counts.", "r²SCAN+rVV10": -3.3, "PBEsol": -3.82, "RPBE": -2.658}, {"member": "1 Pd layer", "note": "Its own record lists a doubt. In r²SCAN+rVV10, PBEsol and RPBE its slab has a lower, reconstructed top layer, from which any adsorption energy counts.", "r²SCAN+rVV10": -3.575, "PBEsol": -4.068, "RPBE": -2.926}, {"member": "2 Pd layers", "note": "Its own record lists a doubt, and the adatom is only metastable on the surface. A rearranged structure has an adsorption energy of -4.21 eV in r²SCAN+rVV10. In r²SCAN+rVV10, PBEsol and RPBE its slab has a lower, reconstructed top layer, from which any adsorption energy counts.", "r²SCAN+rVV10": -4.095, "PBEsol": -4.477, "RPBE": -3.347}], "agreement": {"margin": 0.02, "all methods": {"on_each_member's_sign": {"agree": 8, "disagree": 0}, "on_each_pair's_order": {"agree": 23, "disagree": 4, "too_close_to_tell": 1}}, "PBEsol against r²SCAN+rVV10": {"on_each_member's_sign": {"agree": 8, "disagree": 0}, "on_each_pair's_order": {"agree": 23, "disagree": 4, "too_close_to_tell": 1}, "mean_difference": -0.682, "mean_absolute_difference_as_percent_of_the_mean_size": 17.5, "mean_absolute_difference_in_changes_between_members_as_percent_of_their_mean_size": 82.9}, "RPBE against r²SCAN+rVV10": {"on_each_member's_sign": {"agree": 8, "disagree": 0}, "on_each_pair's_order": {"agree": 23, "disagree": 4, "too_close_to_tell": 1}, "mean_difference": 0.546, "mean_absolute_difference_as_percent_of_the_mean_size": 14.0, "mean_absolute_difference_in_changes_between_members_as_percent_of_their_mean_size": 56.7}}}]}